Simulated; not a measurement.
{"material": "amorphous Al₆₅La₃₅ oxide", "nominal_atomic_percent": {"Al": 26.0, "La": 14.0, "O": 60.0}, "how_its_cells_were_made": "The learned potential PET-MAD-S 1.6 cooled 6 melts of about 100 atoms (starting temperature 3300 to 3900 K) at 73 to 86 K/ps, with its pressure corrected to DFT's, to 45% of their starting temperature, and then to 300 K in a few ps. VASP, in r²SCAN+rVV10 without spin, then relaxed each glass's atoms and volume at 0 K. Springs kept the hot anions from pairing. So fast a quench leaves more disorder than a real glass has, and the composition may really crystallise or unmix.", "cell": "Number 4 of 6. One cell's values scatter about the glass's.", "atoms_in_the_cell": {"Al": 26, "La": 14, "O": 60}, "structure": {"method": "A learned potential's quench, last relaxed in r²SCAN+rVV10 by our DFT code.", "cubic_cell_side_angstrom": 10.789, "positions_angstrom": {"Al": [[10.35, 8.85, 1.16], [0.95, 3.59, 1.51], [8.52, 10.59, 9.76], [3.67, 8.69, 3.38], [3.08, 4.07, 3.68], [7.52, 1.34, 3.8], [0.33, 0.86, 7.8], [5.71, 1.03, 9.82], [1.21, 9.99, 3.31], [9.58, 3.8, 3.87], [5.65, 6.42, 2.94], [5.92, 6.28, 0.02], [5.63, 0.95, 6.59], [3.68, 6.28, 5.63], [2.85, 2.67, 6.14], [8.65, 6.57, 2.56], [9.93, 2.34, 10.08], [5.5, 9.07, 5.24], [10.33, 6.06, 0.32], [3.21, 6.86, 8.61], [8.27, 5.17, 9.03], [1.76, 2.73, 9.18], [3.68, 2.64, 0.66], [0.55, 1.86, 5.12], [10.1, 1.02, 2.32], [5.31, 4.03, 5.1]], "La": [[0.52, 5.05, 7.41], [2.56, 10.16, 10.41], [7.32, 3.26, 1.06], [8.41, 2.53, 7.2], [6.93, 9.55, 1.68], [9.81, 8.04, 8.61], [4.82, 4.13, 8.44], [7.69, 6.21, 5.96], [2.32, 9.47, 6.48], [9.19, 9.73, 5.62], [4.24, 1.14, 3.39], [5.99, 8.57, 8.52], [2.73, 6.41, 1.11], [0.61, 6.89, 4.24]], "O": [[1.8, 5.98, 9.05], [2.83, 10.2, 4.03], [7.12, 0.38, 10.57], [8.03, 3.02, 3.69], [0.38, 7.67, 0.16], [3.14, 3.43, 10.03], [6.47, 7.94, 0.01], [5.73, 5.36, 1.53], [6.38, 1.2, 2.47], [5.47, 5.8, 4.6], [9.99, 1.05, 6.27], [9.28, 5.54, 3.87], [6.98, 8.47, 5.87], [0.11, 2.79, 8.33], [1.69, 1.22, 6.4], [3.63, 4.44, 5.62], [9.08, 9.35, 0.09], [4.92, 10.13, 6.55], [8.74, 0.17, 3.28], [9.69, 0.87, 9.07], [9.91, 5.76, 9.46], [8.07, 9.69, 8.29], [3.3, 1.02, 1.21], [7.03, 0.95, 5.48], [1.98, 6.73, 6.14], [2.52, 3.44, 7.67], [0.67, 5.31, 1.41], [4.78, 3.44, 3.52], [2.04, 8.4, 2.54], [10.54, 2.99, 2.62], [6.64, 5.0, 9.81], [5.32, 9.69, 3.6], [0.45, 0.8, 3.73], [4.31, 6.42, 10.02], [0.51, 9.12, 4.71], [0.72, 2.87, 10.74], [0.3, 9.81, 7.59], [6.42, 3.99, 6.44], [4.48, 2.03, 5.86], [4.69, 10.43, 9.76], [4.04, 8.0, 5.04], [7.16, 7.31, 3.04], [8.76, 5.69, 1.08], [5.35, 2.48, 10.79], [8.86, 4.69, 7.37], [2.15, 2.76, 4.48], [3.04, 8.59, 8.6], [10.47, 3.44, 5.34], [9.29, 1.63, 0.85], [4.41, 6.4, 7.34], [0.37, 10.32, 1.68], [2.69, 5.77, 3.58], [9.81, 7.33, 6.28], [7.7, 6.83, 8.3], [4.5, 7.59, 2.26], [1.76, 0.93, 9.04], [9.74, 7.95, 2.53], [2.72, 3.62, 1.89], [8.54, 3.38, 9.71], [6.05, 1.63, 8.17]]}}, "density": {"method": "The volume that VASP's r²SCAN+rVV10 gave after the learned potential's quench.", "known_error": "It was 4% from the measured density (root mean square) in 45 oxide glasses and dense films.", "g_per_cm3": 4.77}, "thermal_conductivity": {"method": "Calculated by the harmonic theory of Allen and Feldman, in r²SCAN+rVV10 without spin, by our plane-wave PAW DFT code. That relaxed the cell's atoms again at its volume, to 0.003 eV/Å, and found its force constants by perturbation theory, at 500 eV and Γ. They were interpolated to 4×4×4 wavevectors, with the long-ranged forces of the Born charges. A mode's diffusivity sums its couplings to the others by the heat flux, and we gave that sum's delta function a Gaussian's standard deviation of 1.2 meV, which is four spacings of the lower half of the modes. The modes have Bose–Einstein statistics, and the structure is frozen at every temperature. Anharmonicity, the long free paths of sound waves, any electrons' heat and a film's interfaces are left out.", "known_error": "It usually reads low, and it failed its check on films. For about 55 bulk oxide glasses at room temperature, it gave a median 0.8 of the measured value, and 0.65 to 1.1 for eight in ten. About a quarter of those were measured as diffusivities, which we multiplied by our own heat capacities. For 19 oxide and nitride films the median was 0.8 too, but that range was 0.5 to 1.6, and it predicted the changes between one laboratory's films no better than assuming none. In–Zn and In–Ga–Zn oxides read 0.45 to 0.75, and no oxide of Hf or Zr could be checked. Other temperatures are nearly unchecked, and the cold values can be much lower still, as Si₃N₄'s was at 100 K.", "at_300_k_w_per_m_k": 0.984, "along_x_y_and_z_at_300_k_w_per_m_k": [1.0, 0.974, 0.974], "by_temperature_w_per_m_k": {"100 K": 0.442, "150 K": 0.644, "200 K": 0.795, "250 K": 0.905, "300 K": 0.984, "400 K": 1.08, "500 K": 1.14, "600 K": 1.18}}, "dielectric_response": {"method": "Perturbation theory in r²SCAN+rVV10 by our DFT code, on a shifted 2×2×2 mesh, with the ions' part from the harmonic modes at Γ. One soft mode can dominate that part in a cell.", "known_error": "These weren't themselves checked against measurements. In 356 oxide cells both constants were a median 2% above those of a method in VASP, whose static constant erred by about 25% against measured oxides. That one was 1.6 to 1.8 times too high for five of nine films with much La or Zr, and only 0.4 to 0.6 of the four highest measured constants, those of Nb₂O₅, SrTa₂O₆, LaLuO₃ and a bismuth borate.", "electronic_dielectric_constant": 3.49, "static_dielectric_constant": 18.5, "mean_born_charges_e": {"Al": 2.73, "La": 4.01, "O": -2.12}}, "run_times": ["r²SCAN+rVV10 relaxation, perturbation theory with a field and Allen–Feldman sums in our DFT code (100 atoms): 472 s on 16 vCPUs (AMD EPYC)."]}